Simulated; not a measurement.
{"material": "amorphous Ta₅₉Nb₂₂Zr₁₀Ga₉ oxide", "family": "optical oxide films and glasses", "design": {"base": "Ta", "second": "Nb", "second_percent": 22, "third": "Zr", "third_percent": 10, "fourth": "Ga", "fourth_percent": 9}, "nominal_atomic_percent": {"Ga": 2.68, "Nb": 6.55, "O": 70.24, "Ta": 17.56, "Zr": 2.98}, "method": "One cell of this glass, which learned potentials quenched from the melt and DFT then relaxed. One cell's values scatter about the glass's. Springs kept the hot anions from pairing. So fast a quench leaves more disorder than a real glass has, and the composition may really crystallise or unmix. VASP then calculated the cells in r²SCAN+rVV10 at one k-point, without spin. A cell counts as relaxed if no force is over 0.15 eV/Å. A learned potential proposes how the ions follow a strain or a field, and directions in which it slides are pinned. That can leave one cell's modulus a fifth too high. The moduli are Voigt's averages, an upper bound. Neighbours are counted within 1.32 times the cation's usual distance to its three nearest anions, and their means are over the cations. The mean bond length averages each kind of bond's median. The formation energy is from the elements' crystals and molecules, whose runs had their own cutoff and k-meshes, with no correction. The electrons' responses are plain r²SCAN's. The spectrum is of independent electrons on a finer mesh, with the empty bands raised by HSE06's shift. Tauc's line is fitted where α is 30,000 to 200,000 per cm, and no gap is given where it ends well below the cells' lowest transitions. The index is at 633 nm, from ε∞ in a finite field, with that spectrum's dispersion.", "check_against_measurements": {"summary": "Against measurements on dense films and bulk glasses of oxides and oxynitrides, this method's mean error, and its root-mean-square error in a change, were: density 1% low and 5% (45 cases); Young's modulus 18% low and 21% (29 cases); index 1% high and 3% (34 cases); dielectric constant κ 3% low and 37% (76 cases); Tauc gap 13% low and 23% (31 cases, and 1 with no value). Over amorphous materials of all sorts, they were 1% high and 2% for 50 bond lengths, and 1% high and 13% for 53 coordination numbers. No formation energy or thermal conductivity was compared.", "properties": {"density": {"bar": "met", "least_change_taken_as_resolved": "12%"}, "Young's modulus": {"bar": "missed, with an error in a change of 21% (23% among films), against a bar of 11% and 64% for predicting no change", "least_change_taken_as_resolved": "26%"}, "refractive index": {"bar": "missed, with an error in a change of 4.1% among films, against a bar of 3.5% and 19% for predicting no change", "least_change_taken_as_resolved": "7%"}, "dielectric constant κ": {"bar": "missed, with an error in a change of 37% (45% among films), against a bar of 15% and 90% for predicting no change", "least_change_taken_as_resolved": "57%"}, "Tauc gap": {"bar": "missed, with an error in a change of 23%, against a bar of 9% and 39% for predicting no change", "least_change_taken_as_resolved": "26%"}, "mean bond length": {"bar": "missed, with an error in a change of 2.7% among films, against a bar of 2% and 22% for predicting no change", "least_change_taken_as_resolved": "4%"}, "mean coordination number": {"bar": "missed, with an error in a change of 13% (15% among films), against a bar of 10% and 69% for predicting no change", "least_change_taken_as_resolved": "17%"}}}, "atoms_in_the_cell": {"Ga": 3, "Nb": 6, "O": 68, "Ta": 17, "Zr": 3}, "density_g_per_cm3": 6.227, "youngs_modulus_gpa": 86.82, "mean_coordination": 5.552, "mean_bond_length_angstrom": 1.968, "formation_energy_ev_per_atom": -2.959, "static_dielectric_constant": 16.834, "refractive_index": 2.073, "tauc_gap_ev": 4.461, "bulk_modulus_gpa": 60.593, "shear_modulus_gpa": 34.42, "electronic_dielectric_constant": 4.12, "hse06_gap_between_levels_at_gamma_ev": 4.246, "failures": [], "structure_from_the_learned_potential": {"cubic_cell_side_angstrom": 11.228, "positions_angstrom": {"Ga": [[6.374, 7.287, 3.689], [7.175, 11.083, 10.51], [3.833, 8.582, 7.503]], "Nb": [[10.193, 3.962, 2.518], [1.788, 1.589, 3.34], [6.122, 5.414, 6.467], [9.754, 9.265, 0.618], [1.194, 4.628, 11.204], [9.259, 9.004, 8.488]], "O": [[7.967, 5.596, 5.469], [2.222, 0.652, 10.534], [3.09, 2.08, 1.885], [3.897, 10.393, 7.479], [11.129, 9.308, 7.987], [2.912, 5.035, 0.885], [6.315, 7.044, 7.219], [5.868, 10.992, 9.306], [10.229, 5.347, 6.052], [4.797, 4.025, 2.452], [8.835, 10.348, 1.757], [9.511, 3.442, 4.305], [2.914, 2.834, 4.475], [0.531, 5.258, 1.875], [9.353, 2.087, 1.96], [5.916, 8.031, 11.215], [7.381, 4.285, 7.468], [10.613, 1.496, 9.794], [11.182, 6.402, 8.222], [6.558, 6.085, 2.257], [0.355, 4.081, 9.465], [8.483, 10.482, 7.697], [6.65, 2.209, 2.667], [6.349, 10.808, 1.077], [1.18, 6.393, 10.523], [1.643, 9.239, 5.808], [0.447, 2.789, 3.222], [6.377, 11.228, 6.343], [11.127, 10.518, 0.305], [3.53, 9.761, 1.03], [5.423, 8.63, 2.932], [6.975, 5.634, 10.677], [2.48, 3.225, 10.561], [5.666, 5.801, 4.537], [8.225, 3.409, 9.78], [7.866, 7.755, 9.086], [5.386, 3.288, 10.94], [2.184, 7.728, 7.883], [7.951, 1.261, 0.136], [1.721, 5.213, 6.229], [10.145, 10.801, 5.729], [1.646, 3.146, 7.555], [1.795, 9.067, 10.392], [5.485, 5.298, 8.749], [7.997, 0.217, 3.998], [4.392, 4.552, 6.5], [11.097, 7.581, 4.683], [3.913, 1.796, 6.901], [1.402, 0.662, 4.982], [9.504, 4.721, 0.602], [1.543, 0.055, 2.244], [8.723, 7.551, 1.022], [0.004, 8.298, 1.727], [0.099, 3.17, 0.752], [10.339, 8.278, 10.091], [4.73, 8.137, 9.005], [9.951, 5.845, 3.322], [1.223, 0.498, 7.826], [8.094, 4.327, 2.396], [10.157, 3.353, 7.322], [5.891, 2.223, 8.454], [8.004, 7.893, 4.229], [6.744, 3.525, 5.064], [8.444, 1.87, 6.323], [2.096, 6.94, 3.578], [3.955, 7.663, 5.922], [8.573, 9.925, 10.323], [9.144, 7.966, 6.803]], "Ta": [[0.371, 6.914, 2.881], [3.874, 3.441, 0.876], [6.427, 4.162, 3.344], [0.881, 7.853, 9.269], [3.06, 3.308, 6.251], [1.8, 10.534, 0.43], [8.302, 0.155, 5.886], [0.709, 10.718, 6.358], [6.458, 3.706, 9.36], [0.265, 4.726, 7.497], [6.174, 7.066, 9.348], [8.001, 5.872, 0.988], [5.192, 0.479, 7.675], [5.288, 9.251, 1.215], [9.319, 7.009, 5.247], [7.872, 0.911, 2.188], [8.814, 3.821, 6.01]], "Zr": [[1.191, 1.948, 9.262], [9.548, 2.572, 10.999], [2.102, 7.246, 5.614]]}}, "structure_relaxed_by_dft": {"cubic_cell_side_angstrom": 11.155, "positions_angstrom": {"Ga": [[6.287, 7.305, 3.753], [7.122, 11.047, 10.402], [3.807, 8.531, 7.459]], "Nb": [[10.132, 3.915, 2.501], [1.792, 1.571, 3.337], [6.025, 5.404, 6.43], [9.705, 9.226, 0.603], [1.212, 4.595, 11.152], [9.188, 8.912, 8.416]], "O": [[7.851, 5.516, 5.245], [2.29, 0.645, 10.482], [3.122, 2.039, 1.875], [3.808, 10.341, 7.426], [11.075, 9.231, 7.887], [2.91, 4.998, 0.909], [6.282, 7.031, 7.181], [5.789, 10.883, 9.233], [10.068, 5.3, 6.06], [4.811, 4.072, 2.415], [8.814, 10.319, 1.743], [9.415, 3.399, 4.263], [2.934, 2.822, 4.428], [0.535, 5.22, 1.874], [9.3, 2.093, 1.909], [5.93, 7.967, 0.026], [7.346, 4.333, 7.412], [10.571, 1.412, 9.721], [11.075, 6.332, 8.193], [6.591, 6.11, 2.329], [0.299, 3.997, 9.439], [8.38, 10.384, 7.646], [6.61, 2.243, 2.681], [6.312, 10.805, 1.077], [1.182, 6.347, 10.466], [1.694, 9.174, 5.73], [0.45, 2.791, 3.232], [6.28, 11.097, 6.259], [11.068, 10.489, 0.249], [3.511, 9.657, 1.039], [5.39, 8.664, 2.966], [6.925, 5.574, 10.638], [2.506, 3.231, 10.46], [5.52, 5.797, 4.533], [8.241, 3.453, 9.663], [7.841, 7.659, 9.064], [5.398, 3.217, 10.859], [2.181, 7.603, 7.795], [7.896, 1.31, 0.088], [1.653, 5.128, 6.154], [10.066, 10.708, 5.677], [1.585, 3.106, 7.513], [1.815, 9.014, 10.276], [5.421, 5.269, 8.713], [7.905, 0.2, 3.936], [4.3, 4.575, 6.523], [11.037, 7.529, 4.657], [3.857, 1.837, 6.918], [1.388, 0.662, 4.967], [9.485, 4.687, 0.595], [1.521, 0.056, 2.24], [8.748, 7.517, 1.052], [0.104, 8.311, 1.692], [0.156, 3.102, 0.762], [10.288, 8.23, 10.009], [4.659, 8.087, 8.994], [9.867, 5.841, 3.292], [1.233, 0.468, 7.772], [8.043, 4.287, 2.347], [10.043, 3.267, 7.278], [5.939, 2.188, 8.37], [7.917, 7.946, 4.274], [6.598, 3.478, 5.103], [8.329, 1.82, 6.26], [2.114, 6.873, 3.539], [3.971, 7.607, 5.867], [8.513, 9.862, 10.25], [9.096, 7.857, 6.772]], "Ta": [[0.388, 6.895, 2.843], [3.887, 3.399, 0.868], [6.397, 4.197, 3.375], [0.887, 7.782, 9.191], [2.985, 3.324, 6.202], [1.803, 10.449, 0.428], [8.201, 0.097, 5.813], [0.695, 10.602, 6.324], [6.455, 3.691, 9.295], [0.203, 4.642, 7.474], [6.122, 7.022, 9.319], [7.982, 5.844, 1.008], [5.127, 0.481, 7.609], [5.279, 9.215, 1.227], [9.24, 6.939, 5.172], [7.784, 0.931, 2.137], [8.69, 3.756, 5.963]], "Zr": [[1.221, 1.896, 9.211], [9.537, 2.568, 10.876], [2.109, 7.18, 5.558]]}}, "run_times": ["melt and quench on the learned potential PET-MAD-S 1.6 (with VASP's single points, to correct its pressure), 6 runs (97 to 104 atoms): 8,147 to 10,231 s each on 4 vCPUs (AMD EPYC).", "r²SCAN+rVV10 relaxation in VASP, 6 runs (97 to 104 atoms): 655 to 2,256 s each on 16 vCPUs (AMD EPYC, Intel Xeon).", "r²SCAN response to a field in VASP, 4 runs (97 to 104 atoms): 1,702 to 5,662 s each on 16 vCPUs (AMD EPYC, Intel Xeon).", "r²SCAN+rVV10 force constants in VASP, 4 runs (97 to 104 atoms): 807 to 1,338 s each on 16 vCPUs (AMD EPYC, Intel Xeon).", "r²SCAN+rVV10 elastic constants in VASP, 6 runs (97 to 104 atoms): 1,536 to 2,713 s each on 16 vCPUs (AMD EPYC, Intel Xeon).", "HSE06 levels in VASP, 4 runs (97 to 104 atoms): 220 to 402 s each on 16 vCPUs (AMD EPYC).", "r²SCAN optical spectrum in VASP, 4 runs (97 to 104 atoms): 590 to 712 s each on 16 vCPUs (AMD EPYC, Intel Xeon).", "r²SCAN response to a field in VASP (again, by damped steps, as the Born charges had missed their sum rule), 2 runs (98 to 104 atoms): 3,016 to 5,823 s each on 16 vCPUs (AMD EPYC, Intel Xeon)."]}